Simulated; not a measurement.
{"formula": "Zn2GaO2N", "space_group": "Cmc2_1", "property": "lattice thermal conductivity", "of": {"temperature_K": 600}, "method": {"name": "the phonons' Boltzmann equation with three-phonon, four-phonon and isotope scattering, and wave-like tunnelling between branches, on forces from r²SCAN", "program": "The DFT code, phono3py 4.13 and FourPhonon 1.3, with our own scripts for the force constants", "known_error": "In our test of r²SCAN near 300 K on 44 crystals that are bonded in three dimensions, it lay typically 13% above single crystals' measured values and 50% above polycrystals', and one in ten was off by a factor of 2."}, "notes": ["The crystal is taken as perfectly ordered, and any mixing of its elements on one kind of site, as in a solid solution, would usually lower the conductivity, and greatly if their masses differ widely.", "The conductivity is a mean over directions, for the perfect lattice as it is at 0 K, whether or not that survives to this temperature.", "The force constants were fitted to the forces in 118 randomly displaced supercells, with Born charges found by perturbation theory with r²SCAN.", "The strongest bonds set the cubic forces' share, which says little of a loosely held atom.", "The carriers' medians are weighted by the heat that each mode carries, and that of the free path needn't be the product of the other two. These medians follow whichever modes still carry the heat, so more scattering can raise them.", "Branches are counted from the lowest at each wavevector.", "The phonons' mesh has 810 wavevectors, and a listed mode's share of the heat is that of all its equivalent wavevectors together. The modes nearest Γ also stand for the longer waves that the mesh misses, so their shares, and those of the lowest frequencies, depend on the mesh. The four-phonon rates are sampled at random, so the lifetime and share of a mode that is scattered mostly that way can be far off.", "Tunnelling between branches is in the conductivity, and is left out of the shares of the heat and of the medians.", "The grains' walls are taken to scatter every phonon. The values by axis within one grain have the bulk crystal's tunnelling.", "Wavevectors q are in the reciprocal axes of the conventional cell.", "The remaining notes are on the crystal's structure and ground state.", "The gap of an oxide of Zn, Cd, In or tetravalent Sn in r²SCAN is often half the real one."], "structure": {"cell": {"a": 9.607, "b": 5.59, "c": 5.229}, "sites": [["Zn", "8b", 0.1613, 0.1707, 0], ["Ga", "4a", 0, 0.3443, 0.4941], ["O", "8b", 0.1602, 0.1729, 0.6118], ["N", "4a", 0, 0.3433, 0.1331]], "relaxed_in": "r²SCAN", "starting_structure": "a calculated one from the Alexandria database"}, "values": {"conductivity_W_per_m_K": 16, "conductivity_by_axis_W_per_m_K": {"a": 14, "b": 16, "c": 17}, "isotopically_pure_conductivity_W_per_m_K": 16, "conductivity_in_100_nm_grains_W_per_m_K": 8.5, "conductivity_by_axis_within_one_100_nm_grain_W_per_m_K": {"a": 7.5, "b": 8.4, "c": 9.7}, "frequency_below_which_heat_is_carried_in_100_nm_grains_cm-1": {"50%": 91, "90%": 189}, "percent_of_heat_by_the_lowest_three_branches_in_100_nm_grains": 67, "lattice_thermal_diffusivity_mm2_per_s": 4.8, "isochoric_heat_capacity_MJ_per_m3_K": 3.29, "heat_carriers": {"median_free_path_nm": 80, "median_speed_km_per_s": 3.0, "median_lifetime_ps": 24, "percent_of_heat_capacity_that_carries_half_the_heat": 0.81}, "frequency_below_which_heat_is_carried_cm-1": {"50%": 66, "90%": 153}, "percent_of_heat_by_frequency_cm-1": {"0 to 40": 19, "40 to 60": 19, "60 to 80": 23, "80 to 100": 14, "100 to 120": 9, "120 to 140": 4, "140 to 160": 3, "160 to 180": 3, "180 to 200": 2, "over 200": 4}, "percent_of_heat_by_branch": {"1": 29, "2": 28, "3": 25, "4": 2, "5": 2, "6": 2, "7 to 36": 13}, "modes_that_carry_the_most_heat": [{"branch": 3, "at": "q = (0, 1/9, 0)", "equivalent_wavevectors": 2, "frequency_cm-1": 43, "speed_km_per_s": 6.5, "lifetime_ps": 86, "percent_of_heat": 3.0}, {"branch": 3, "at": "q = (1/5, 1/9, 1/9)", "equivalent_wavevectors": 8, "frequency_cm-1": 75, "speed_km_per_s": 6.1, "lifetime_ps": 24, "percent_of_heat": 2.4}, {"branch": 3, "at": "q = (1/5, 0, 0)", "equivalent_wavevectors": 2, "frequency_cm-1": 45, "speed_km_per_s": 6.3, "lifetime_ps": 68, "percent_of_heat": 2.4}, {"branch": 3, "at": "q = (0, 1/9, 1/9)", "equivalent_wavevectors": 4, "frequency_cm-1": 61, "speed_km_per_s": 6.2, "lifetime_ps": 40, "percent_of_heat": 2.3}, {"branch": 3, "at": "q = (1/5, 0, 1/9)", "equivalent_wavevectors": 4, "frequency_cm-1": 62, "speed_km_per_s": 6.1, "lifetime_ps": 38, "percent_of_heat": 2.2}, {"branch": 3, "at": "q = (1/5, 1/9, 0)", "equivalent_wavevectors": 4, "frequency_cm-1": 61, "speed_km_per_s": 6.2, "lifetime_ps": 38, "percent_of_heat": 2.1}, {"branch": 3, "at": "q = (0, 0, 1/9)", "equivalent_wavevectors": 2, "frequency_cm-1": 50, "speed_km_per_s": 7.0, "lifetime_ps": 40, "percent_of_heat": 1.8}, {"branch": 2, "at": "q = (1/5, 1/9, 1/9)", "equivalent_wavevectors": 8, "frequency_cm-1": 38, "speed_km_per_s": 3.4, "lifetime_ps": 56, "percent_of_heat": 1.8}], "heat_capacity_weighted_anharmonic_linewidth_percent_of_frequency": 2.3, "cubic_forces_at_classical_thermal_displacements_percent_of_harmonic": 26, "four_phonon_percent_of_heat_carrying_phonons_scattering": 15, "tunnelling_percent_of_conductivity": 3}, "ground_state": {"method": "r²SCAN", "program": "dft", "energy_above_hull_meV_per_atom": 18, "magnetic_order": "none"}, "notes_on_the_results": {"notes": ["The conductivity would be 18% higher without four-phonon scattering, and unchanged in the relaxation-time approximation.", "Our own correction for the longest sound waves, which phono3py's mesh samples poorly, gives 13% of the conductivity.", "Tunnelling isn't calculated again for the mean values without four-phonon scattering, with one isotope of each element and in grains, but is held at 0.40 W/(m K).", "By the fitted force constants, the lowest optical mode at Γ is 106 cm⁻¹, moving the atoms mostly along a, with 70% of its kinetic energy on Zn and 17% on Ga; and the lowest mode of the waves that double the cell, at q = (0, 0, 1/2), is 81 cm⁻¹, moving the atoms mostly along a, with 59% of its kinetic energy on Zn, 25% on Ga and 10% on O.", "A separate calculation of its harmonic spectrum, by frozen waves, found no imaginary mode at its own wavevectors."]}, "run_times": {"this_property": ["Drawing of randomly displaced supercells: 2 s on 4 vCPUs (Intel Xeon).", "r²SCAN single point, 100 runs: from 9 s (48 atoms, 12 k-points) to 25 s (60 atoms, 24 k-points) on 16 vCPUs (AMD EPYC), summing to 22 min.", "r²SCAN single point, 22 runs (36 atoms): from 16 s (9 k-points) to 57 s (18 k-points) on 4 vCPUs, summing to 10 min.", "r²SCAN DFPT permittivity and Born charges with their ground state (12 atoms, 5×5×5 k-mesh, further k-points of its own for the field's response): 55 s on 16 vCPUs (AMD EPYC).", "phono3py and FourPhonon, phonon Boltzmann transport with three-phonon scattering and randomly sampled four-phonon processes, after a fit of force constants to given forces (12 atoms, 810 three-phonon q-points): 3.7 min on 16 vCPUs (Intel Xeon).", "Together these used 7.9 vCPU-hours."]}}